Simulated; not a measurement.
{"formula": "RhSbS3", "space_group": "Pnma", "property": "point defect", "of": {"defect": "Rh on Sb's site"}, "method": {"name": "r²SCAN supercell at one k-point, searched from several starting structures in PBEsol, corrected for its size, and set against HSE06's band edges", "program": "VASP 6.6.1, with our DFT code for the band edges and the permittivity, and pydefect 0.10.1 for the correction"}, "notes": ["Charges from +2 to −2 were calculated, in a supercell of 60 atoms whose images lie 9.5 Å apart. There, at one mean-value k-point, away from Γ, VASP relaxed 19 defect structures with PBEsol, and then, with r²SCAN, the best at each charge that the defect held. A relaxation stops, often at its first step in the second functional, once it is predicted to gain under 4 meV more in the first or 8 meV in the second, and that gain is counted. One that runs out of steps may have up to 50 meV left. The size correction (after Kumagai and Oba) uses a static permittivity of 17 to 46 by axis.", "Each charge's spin was chosen at a k-point that splits degenerate levels, and in PBEsol unless another came close there, so a higher one may be the true one. An electron that might trap itself beside it wasn't sought. Only the nearest neighbours are listed, so longer bonds may be left out."], "caution": "Some of these results are doubtful; see the notes after them.", "structure": {"cell": {"a": 8.754, "b": 3.666, "c": 12.498}, "sites": [["Rh", "4c", 0.1637, 0.25, 0.048], ["Sb", "4c", 0.0108, 0.25, 0.6697], ["S", "4c", 0.1745, 0.25, 0.4948], ["S", "4c", 0.2989, 0.25, 0.2109], ["S", "4c", 0.4952, 0.25, 0.6014]], "relaxed_in": "r²SCAN", "starting_structure": "a calculated one from the Alexandria database"}, "values": {"host_band_gap_eV": 1.24, "stable_charges": [0, -1, -2], "transition_levels": [{"charges": "0/-1", "above_valence_band_eV": 0.59, "below_conduction_band_eV": 0.65}, {"charges": "-1/-2", "above_valence_band_eV": 0.97, "below_conduction_band_eV": 0.27}], "formation_energy_with_fermi_level_at_valence_band_top_eV": {"0": 1.29, "-1": 1.89, "-2": 2.86}, "formation_energy_with_fermi_level_in_mid_gap_eV": 1.26, "growth_for_these_energies": {"favours_the_defect": "most", "chemical_potentials_from_elements_at_0_K_eV": {"Rh": -1.25, "Sb": -0.55}, "in_equilibrium_with": ["the phases into which the crystal would decompose, in its place", "solid RhSbS₄ from Alexandria", "solid RhS₂ (structure by analogy)"]}, "opposite_growth": {"chemical_potentials_from_elements_at_0_K_eV": {"Rh": -1.38, "Sb": -0.42}, "in_equilibrium_with": ["the phases into which the crystal would decompose, in its place", "solid RhSbS₄ from Alexandria", "solid RhSbS from the Materials Project", "solid Sb₂S₃ from the Materials Project"], "adds_to_formation_energy_eV": 0.25}, "unpaired_electrons": {"0": 0, "-1": 1, "-2": 0}, "capture_of_a_carrier": {"charge_before": 0, "captures": "electron", "zero_phonon_line_eV": 0.65, "relaxation_energy_eV": 0.54, "mean_phonon_energy_meV": 13, "huang_rhys_factor": null, "classical_barrier_to_nonradiative_capture_eV": 0.01, "emission_peak_if_radiative_eV": null, "emission_width_at_300_K_eV": null}}, "ground_state": {"method": "r²SCAN", "program": "our DFT code", "energy_above_hull_meV_per_atom": 12, "magnetic_order": "none"}, "notes_on_the_results": {"notes": ["Aligned by the mean electrostatic potential, HSE06's valence-band top lies 0.34 eV below r²SCAN's, and its conduction-band bottom 0.14 eV above r²SCAN's, whose gap is 0.76 eV with the supercell's settings. These values leave out spin–orbit coupling, which hardly changes the ground state's gap. Unless it is said below, a deep level stays put while those edges move, so its depth changes by that edge's shift.", "At a charge of 0, it has 5 S at 2.25 to 2.53 Å, where Sb had 4 S at 2.53 to 2.86 Å (of which 1 S is now 3.59 Å away), and lies 0.7 Å off the site. At a charge of −1, with one unpaired electron and 68% of the atoms' spin on one Rh, it has 4 S at 2.27 to 2.41 Å, where Sb had 4 S at 2.53 to 2.86 Å, and lies 0.7 Å off the site. At a charge of −2, it has 4 S at 2.25 to 2.41 Å, where Sb had 4 S at 2.53 to 2.86 Å, and lies 0.9 Å off the site.", "These energies put the crystal 12 meV per atom above its competing phases of other formulas, which is within the functional's error, so it is taken as level with them, which narrows the chemical potentials' range or fixes them.", "At a charge of 0 the defect can capture an electron from the conduction-band bottom, which frees 0.65 eV. The atoms then move, by 15.7 amu^½ Å in mass-weighted distance, and give 0.54 eV to phonons, so the emission peaks at 0.11 eV. Of that relaxation, 0.05 eV is the correction for the cell's size, mostly for the ions' polarisation beyond it. The motion and its forces are only those within the cell. By the forces that set off that motion, the phonons' mean energy is 13 meV, and so the Huang–Rhys factor is 41. That makes the band 0.20 eV wide at half its height in the cold, and 0.40 eV at 300 K. The two states' parabolas cross 0.01 eV up, which is the classical barrier to capture without light. Any error in HSE06's gap passes into these energies. Stiff modes rule the phonons' mean energy, and far softer ones the atoms' motion, so that Huang–Rhys factor can't be trusted. This isn't the light of a transition within Rh's own d or f shells, which wasn't calculated. By these energies so much of what the capture frees goes to phonons that it would hardly give light, so its peak and width are only for information. In our tests in GaN, this method's emission peaks were 0.15 to 0.9 eV too low.", "Where Rh has a partly filled d or f shell, its levels are less sure, since r²SCAN misplaces such a shell. That near the conduction-band bottom, and at so high a charge, (−1/−2) may not lie in the gap at all, given the error of the correction for the cell's size.", "The remaining notes are on the crystal's structure and ground state.", "Without spin–orbit coupling, a narrow gap in r²SCAN of a compound of Sb, Te, Hg or Tl can be too wide as well as too narrow."], "on_the_method": {"known_error": "This sort of defect wasn't checked systematically, but donors' levels deeper than 0.1 eV were 0.4 eV from measured ones on average, and anion vacancies' 0.6 eV; formation energies were 0.5 eV off for Schottky and Frenkel pairs, nearly all in halides, and a like calculation of neutral oxygen vacancies was 0.8 eV off."}}, "run_times": {"this_property": ["Our DFT code, r²SCAN single point (20 atoms, 30 k-points): 11 s on 4 vCPUs (Intel Xeon).", "Our DFT code, HSE06 single point with band energies (20 atoms, 48 k-points, bands at 6 k-points): 90 s on 32 vCPUs (AMD EPYC).", "Our DFT code, HSE06 single point (20 atoms, 48 k-points): 70 s on 32 vCPUs (AMD EPYC).", "Our DFT code, r²SCAN single point with band energies (20 atoms, 48 k-points, bands at 4 k-points): 37 s on 4 vCPUs (Intel Xeon).", "Our DFT code, r²SCAN DFPT Γ-point phonons, permittivity and Born charges with their ground state (20 atoms, 60 k-points, further k-points of its own for the field's response): 1.9 min on 16 vCPUs (AMD EPYC).", "pydefect, finite-size charge corrections, 20 runs: 2 to 3 s each on 4 vCPUs, summing to 43 s.", "Its runs, timed or not, include those on the perfect crystal, and any on an element, but not those behind its hull of competing phases."]}}